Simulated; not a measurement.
{"formula": "Gd2YNiPt2Sn3", "space_group": "Amm2", "property": "magnetic ground state among collinear orders", "method": {"name": "r²SCAN", "program": "dft", "known_error": "On compounds whose moments are Gd's in our tests, it told rightly whether a magnet has a net moment or is an antiferromagnet in 74 of 88, and gave a net moment to 14 of the 68 antiferromagnets. Its competing phases and elements may have used any of our builds. Put on one zero, their energies agreed within 0.13 meV per atom in nine of ten, but about one magnetic run in fifty ended in another state."}, "notes": ["The moments are spins alone, and a site's is that within a sphere whose radius is about 0.4 of its atom's shortest bond.", "The values with spin–orbit coupling rest on a further run, with no atom moved and the spins started along c. All the others leave it out.", "r²SCAN can choose the wrong magnetic order in a metal."], "caution": "Some of these results are doubtful; see the notes after them.", "structure": {"cell": {"a": 3.943, "b": 12.952, "c": 7.482}, "sites": [["Gd", "4d", 0, 0.2035, 0], ["Y", "2a", 0, 0, 0.3906], ["Ni", "2a", 0, 0, 0.7956], ["Pt", "4e", 0.5, 0.1658, 0.2967], ["Sn", "2b", 0.5, 0, 0.043], ["Sn", "4e", 0.5, 0.1229, 0.6728]], "relaxed_in": "r²SCAN", "starting_structure": "a calculated one from the Open Quantum Materials Database"}, "values": {"magnetic_order": "antiferromagnetic", "kind_of_order_is_decided_in_this_method": false, "net_moment_μB_per_formula_unit": 0.0, "site_moments_μB": {"Gd": [7.07, -7.07]}, "with_spin_orbit": {"sizes_of_spin_moments_μB": {"Gd": 7.05}}, "without_it_on_the_same_k_points": {"sizes_of_spin_moments_μB": {"Gd": 7.07}}, "list_of_orders": [{"order": "the ground state's order (spins opposed in all of the Gd–Gd pairs at 3.94 Å, none at 5.27 Å and all at 6.58 Å)", "energy_meV_per_magnetic_atom": -5.9}, {"order": "spins opposed in none of the Gd–Gd pairs at 3.94 Å, all at 5.27 Å and all at 6.58 Å", "energy_meV_per_magnetic_atom": -3.0}, {"order": "spins opposed in all of the Gd–Gd pairs at 3.94 Å, all at 5.27 Å and none at 6.58 Å", "energy_meV_per_magnetic_atom": -0.4}, {"order": "spins opposed in half of the Gd–Gd pairs at 3.94 Å, none at 5.27 Å and all at 6.58 Å", "energy_meV_per_magnetic_atom": -0.2}, {"order": "parallel spins", "energy_meV_per_magnetic_atom": 0}]}, "ground_state": {"method": "r²SCAN", "program": "dft", "energy_above_hull_meV_per_atom": 1}, "notes_on_the_results": {"notes": ["By their coarse meshes of k-points, the list's energies can be several meV off.", "The magnetic order is undecided, since the lowest states are too close to rank with confidence. One of them has a net moment of 14.4 μB per formula unit, and the values are for another. Spins are opposed in all of the Gd–Gd pairs at 3.94 Å and in none at 5.27 Å. The spins form alternating (102) layers, 2.7 Å apart.", "This is the lowest state found from eight collinear starts. The list's distances and energies, per Gd, are from rougher runs with fewer k-points, on the structure relaxed from parallel spins. With the full k-points, and relaxed only where that promised a gain, this state lies 2.7 meV per Gd below parallel spins. Relaxing this order promised next to no gain, so its structure is the one to which the parallel start relaxed. The list leaves out further states, from +0.5 up."]}}